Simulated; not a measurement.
{"formula": "ZnCoSi2O6", "space_group": "C2/c", "property": "phonon spectrum", "method": {"name": "harmonic phonons by finite displacements in r²SCAN+U", "program": "The DFT code for the forces and phonopy 4.13 for the interpolation, with our own scripts for the force constants and sums", "known_error": "In our tests of r²SCAN on magnetic insulators, mostly with a U, the highest optical frequency at Γ, without any longitudinal shift, was typically 1% from the measured one and at worst 35% (17 crystals), and the entropy, which lacks the spins' part, up to 22% too low (4)."}, "notes": ["The force constants are from frozen waves at 6 distinct wavevectors, on a superlattice that is at least 10 Å across.", "Its magnetic state has less symmetry than its space group, as has any distortion that comes with it, which can split modes, and where it makes two kinds of one named point, the softer is listed.", "The LO–TO splitting is from Born charges and ε∞ found by perturbation theory with PBEsol+U, on the crystal as relaxed in PBEsol+U, with a U of 3.32 eV on Co, so the longitudinal modes and the highest frequency are less sure than the rest.", "The optical frequencies at Γ are without the shift of the longitudinal modes.", "The sums over the modes are given whether or not the crystal survives to each temperature, and leave out anharmonicity, thermal expansion and the spins' part.", "An instability between the calculated wavevectors could be missed, as could a weak one to a uniform strain.", "The Debye temperature is that of a Debye spectrum with the same mean frequency, and can lie far from the usual one, which rests on the sound waves.", "The dispersion's lines are in the reciprocal axes of the conventional cell, and run from Γ up to the wave that doubles the primitive cell. A point with * is interpolated, which is least sure for the lowest branches, and can make a real mode imaginary. At ζ = 0 the longitudinal modes have their shift for that direction.", "Wavevectors q are in the reciprocal axes of the conventional cell.", "The remaining notes are on the crystal's structure and ground state.", "In our tests on oxides, the gap in r²SCAN with a U missed measured ones by 0.5 eV on average, and was about as often too wide as too narrow.", "r²SCAN+U can choose the wrong magnetic order, or give one to a crystal that really has none."], "caution": "Some of these results are doubtful; see the notes after them.", "structure": {"cell": {"a": 9.753, "b": 9.132, "c": 5.304, "beta": 111.01}, "sites": [["Zn", "4e", 0, 0.2357, 0.25], ["Co", "4e", 0, 0.8981, 0.25], ["Si", "8f", 0.1961, 0.4154, 0.7298], ["O", "8f", 0.1201, 0.259, 0.6241], ["O", "8f", 0.1246, 0.084, 0.1514], ["O", "8f", 0.1427, 0.4732, 0.9709]], "relaxed_in": "r²SCAN+U (U = 2.3 eV on Co)", "starting_structure": "a calculated one from the Materials Project"}, "values": {"has_imaginary_modes": false, "highest_frequency_cm-1": 1116, "optical_frequencies_at_gamma_cm-1": [109, 116, 118, 132, 140, 145, 145, 157, 161, 166, 174, 226, 231, 238, 239, 242, 257, 260, 286, 294, 306, 310, 316, 343, 346, 356, 367, 395, 420, 427, 431, 454, 475, 483, 487, 517, 527, 536, 537, 550, 553, 625, 662, 774, 784, 840, 852, 893, 934, 964, 973, 980, 994, 1008, 1014, 1056, 1062], "highest_longitudinal_frequency_at_gamma_cm-1": 1116, "frequencies_at_zone_boundary_cm-1": {"q = (1, 0, 0)": [49, 97, 107, 109, 111, 122, 141, 142, 143, 144, 158, 162, 173, 180, 192, 205, 229, 230, 266, 269, 280, 282, 286, 298, 305, 335, 354, 361, 362, 366, 421, 425, 429, 431, 452, 457, 479, 500, 502, 517, 531, 549, 551, 559, 637, 663, 773, 786, 872, 874, 896, 938, 950, 962, 966, 1008, 1014, 1056, 1082, 1084], "q = (1/2, 1/2, 0)": [70, 84, 88, 89, 102, 124, 126, 141, 149, 153, 159, 164, 176, 179, 200, 216, 220, 242, 256, 265, 272, 284, 299, 306, 308, 321, 339, 360, 366, 367, 400, 416, 429, 444, 465, 466, 480, 493, 517, 518, 534, 536, 557, 559, 634, 663, 779, 781, 856, 860, 918, 944, 954, 965, 987, 1008, 1014, 1028, 1064, 1105], "q = (1/2, 1/2, 1/2)": [80, 96, 107, 110, 129, 141, 144, 146, 154, 165, 172, 195, 197, 202, 208, 220, 229, 243, 249, 268, 274, 281, 302, 308, 310, 315, 324, 335, 372, 388, 393, 405, 424, 440, 447, 452, 478, 507, 508, 534, 541, 545, 561, 574, 682, 685, 702, 707, 871, 878, 901, 910, 947, 955, 988, 997, 1061, 1064, 1083, 1085], "q = (0, 0, 1/2)": [91, 91, 108, 108, 117, 117, 134, 134, 180, 180, 187, 187, 201, 201, 206, 206, 242, 242, 265, 265, 273, 273, 297, 297, 321, 321, 324, 324, 378, 378, 396, 396, 431, 431, 445, 445, 499, 499, 531, 531, 541, 541, 572, 572, 682, 682, 704, 704, 880, 880, 897, 897, 960, 960, 984, 984, 1059, 1059, 1094, 1094], "q = (1, 0, 1/2)": [103, 103, 113, 113, 132, 132, 134, 134, 163, 163, 181, 181, 205, 205, 210, 210, 238, 238, 262, 262, 287, 287, 296, 296, 314, 314, 325, 325, 377, 377, 398, 398, 433, 433, 467, 467, 479, 479, 509, 509, 547, 547, 570, 570, 677, 677, 710, 710, 874, 874, 903, 903, 962, 962, 990, 990, 1064, 1064, 1078, 1078]}, "dispersion_cm-1": {"(ζ, 0, 0)": {"ζ = 0": [0, 0, 0, 109, 116, 118, 132, 140, 145, 145, 157, 161, 166, 174, 229, 231, 238, 240, 257, 260, 263, 286, 305, 310, 316, 320, 345, 352, 356, 367, 395, 420, 427, 431, 454, 475, 485, 487, 517, 527, 536, 537, 550, 553, 643, 662, 774, 784, 840, 852, 934, 950, 964, 980, 994, 1008, 1014, 1054, 1056, 1062], "ζ = 1/2*": [60, 64, 88, 107, 108, 118, 131, 137, 141, 155, 155, 162, 163, 188, 209, 218, 233, 236, 246, 257, 275, 287, 298, 302, 325, 329, 338, 349, 366, 372, 407, 413, 431, 438, 456, 473, 482, 483, 510, 527, 530, 537, 555, 558, 642, 662, 774, 784, 852, 862, 916, 949, 960, 967, 977, 1008, 1014, 1055, 1071, 1076], "ζ = 1": [49, 97, 107, 109, 111, 122, 141, 142, 143, 144, 158, 162, 173, 180, 192, 205, 229, 230, 266, 269, 280, 282, 286, 298, 305, 335, 354, 361, 362, 366, 421, 425, 429, 431, 452, 457, 479, 500, 502, 517, 531, 549, 551, 559, 637, 663, 773, 786, 872, 874, 896, 938, 950, 962, 966, 1008, 1014, 1056, 1082, 1084]}, "(0, ζ, 0)": {"ζ = 0": [0, 0, 0, 109, 116, 118, 132, 140, 145, 145, 161, 166, 173, 178, 226, 232, 239, 242, 257, 260, 271, 286, 294, 306, 310, 319, 343, 346, 362, 367, 395, 424, 427, 431, 454, 483, 487, 507, 517, 527, 537, 548, 551, 553, 625, 662, 777, 784, 852, 864, 893, 934, 964, 973, 980, 1008, 1014, 1014, 1062, 1116], "ζ = 1/2*": [58, 73, 95, 100, 113, 115, 127, 138, 142, 145, 156, 165, 174, 187, 195, 225, 231, 240, 262, 269, 273, 288, 294, 296, 310, 316, 349, 356, 364, 368, 399, 423, 426, 434, 457, 472, 489, 495, 516, 520, 537, 538, 553, 558, 632, 663, 779, 782, 861, 869, 894, 939, 953, 968, 974, 1008, 1014, 1037, 1060, 1111], "ζ = 1": [49, 97, 107, 109, 111, 122, 141, 142, 143, 144, 158, 162, 173, 180, 192, 205, 229, 230, 266, 269, 280, 282, 286, 298, 305, 335, 354, 361, 362, 366, 421, 425, 429, 431, 452, 457, 479, 500, 502, 517, 531, 549, 551, 559, 637, 663, 773, 786, 872, 874, 896, 938, 950, 962, 966, 1008, 1014, 1056, 1082, 1084]}, "(0, 0, ζ)": {"ζ = 0": [0, 0, 0, 110, 116, 118, 132, 140, 145, 145, 157, 161, 166, 174, 226, 231, 238, 239, 242, 257, 260, 288, 296, 306, 310, 316, 344, 347, 356, 367, 395, 420, 431, 431, 454, 475, 487, 517, 527, 527, 536, 537, 550, 597, 627, 662, 774, 784, 840, 852, 902, 934, 964, 975, 980, 994, 1014, 1056, 1062, 1105], "ζ = 1/4*": [60, 62, 104, 107, 121, 131, 136, 142, 155, 160, 178, 182, 182, 190, 209, 221, 227, 232, 236, 260, 270, 275, 286, 298, 321, 329, 334, 341, 356, 381, 404, 411, 427, 431, 453, 472, 498, 500, 515, 527, 535, 551, 552, 592, 639, 669, 737, 756, 862, 866, 895, 927, 956, 966, 985, 988, 1036, 1064, 1070, 1104], "ζ = 1/2": [91, 91, 108, 108, 117, 117, 134, 134, 180, 180, 187, 187, 201, 201, 206, 206, 242, 242, 265, 265, 273, 273, 297, 297, 321, 321, 324, 324, 378, 378, 396, 396, 431, 431, 445, 445, 499, 499, 531, 531, 541, 541, 572, 572, 682, 682, 704, 704, 880, 880, 897, 897, 960, 960, 984, 984, 1059, 1059, 1094, 1094]}}, "density_of_states": {"bin_width_cm-1": 100, "percent_of_modes": [4, 19, 16, 12, 12, 11, 3, 3, 4, 8, 8, 0]}, "mean_frequency_cm-1": 465, "mean_frequency_by_element_cm-1": {"Zn": 189, "Co": 202, "Si": 589, "O": 513}, "debye_temperature_of_the_mean_frequency_K": 892, "widest_gap_cm-1": 54, "branch_groups": [{"branches": 44, "range_cm-1": [0, 606], "kinetic_energy_percent": {"O": 59, "Si": 14, "Co": 14, "Zn": 14}}, {"branches": 4, "range_cm-1": [625, 786], "kinetic_energy_percent": {"Si": 53, "O": 46}}, {"branches": 12, "range_cm-1": [840, 1116], "kinetic_energy_percent": {"O": 70, "Si": 30}}], "zero_point_energy_meV_per_atom": 86.5, "vibrational_free_energy_meV_per_atom": {"50 K": 86, "100 K": 85, "200 K": 78, "298 K": 64, "600 K": -9, "1000 K": -159}, "vibrational_entropy_J_per_K_mol_atoms": {"50 K": 0.9, "100 K": 3.7, "200 K": 10.3, "298 K": 16.2, "600 K": 29.9, "1000 K": 41.6}, "isochoric_heat_capacity_J_per_K_mol_atoms": {"50 K": 2.2, "100 K": 6.5, "200 K": 12.9, "298 K": 16.7, "600 K": 21.9, "1000 K": 23.7}, "isochoric_specific_heat_at_298_K_J_per_g_K": 0.605, "mean_on_site_force_constant_N_per_m": {"Zn": 196, "Co": 174, "Si": 729, "O": 331}, "rms_displacement_along_one_axis_at_298_K_Å": {"Zn": 0.084, "Co": 0.076, "Si": 0.066, "O": 0.085}, "rms_displacement_along_one_axis_at_0_K_Å": {"Zn": 0.043, "Co": 0.042, "Si": 0.04, "O": 0.056}, "rms_displacement_by_axis_at_298_K_Å": {"Zn": {"a": 0.09, "b": 0.089, "c": 0.076}, "Co": {"a": 0.079, "b": 0.085, "c": 0.066}, "Si": {"a": 0.065, "b": 0.071, "c": 0.062}, "O": {"a": 0.082, "b": 0.094, "c": 0.08}}}, "ground_state": {"method": "r²SCAN+U", "program": "dft", "energy_above_hull_meV_per_atom": 12, "magnetic_order": "antiferromagnetic"}, "notes_on_the_results": {"notes": ["The zone's boundary is listed only where a wave doubles the cell. The softest mode there has 61% of its kinetic energy on O, 17% on Zn and 14% on Si. O moves furthest.", "The forces are those of its calculated antiferromagnetic order at 0 K.", "Its d or f orbitals are ordered, and how its modes split depends on which of their states the search found."]}, "run_times": {"this_property": ["r²SCAN+U single point, 274 runs (spin-polarised): from 40 s (40 atoms, 32 k-points) to 5.8 min (80 atoms, 16 k-points) on 16 vCPUs, summing to 10 h.", "PBEsol+U single point, 2 runs (40 atoms, 24 k-points, spin-polarised): 28 to 76 s each on 4 vCPUs (Intel Xeon 6975P-C).", "PBEsol+U search for the lowest filling of the orbitals (40 atoms, 6 k-points, spin-polarised, light settings): 3.0 min on 4 vCPUs (Intel Xeon Platinum 8488C).", "PBEsol+U relaxation (40 atoms, 24 k-points, spin-polarised, 8 steps): 40 s on 16 vCPUs (Intel Xeon).", "PBEsol+U relaxation (40 atoms, 84 k-points, spin-polarised, 2 steps): 5 s on one H100 GPU.", "PBEsol+U single point with band energies, 2 runs (40 atoms, 84 k-points, spin-polarised): 2.5 min (bands at 67 k-points) and 3.2 min (bands at 22 k-points) on 4 vCPUs.", "PBEsol+U DFPT permittivity and Born charges with their ground state (40 atoms, 24 k-points, 144-point k-mesh for the field's response in a reduced basis, spin-polarised): 12 min on 32 vCPUs (Intel Xeon).", "phonopy, phonon spectrum and thermal properties from given force constants (20 atoms): 8 s on 4 vCPUs (AMD EPYC).", "phonopy, phonon density of states from given force constants (20 atoms): 4 s on 4 vCPUs (AMD EPYC).", "phonopy, phonon dispersion from given force constants (20 atoms): 3 s on 4 vCPUs (AMD EPYC).", "Together these used 172 vCPU-hours and 5 s of an H100."]}}